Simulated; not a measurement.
{"material": "amorphous Ta₀.₆Dy₀.₄O₂.₁ on GaN", "family": "amorphous insulators on GaN and silicon carbide", "design": {"channel": "GaN", "host": "Ta", "guest": "Dy", "share": 0.4, "nitrogen": 0}, "what": "one periodic stack of amorphous Ta₀.₆Dy₀.₄O₂.₁ and GaN(0001), with two interfaces", "formula": "Dy13Ga120Ta19H18N120O76", "method": "Quenched from the melt with the learned potential PET-MAD, and partly relaxed in r²SCAN (our DFT code) with the channel's inner planes held. The barriers use this stack's line-up, HSE06 edges for the channel, and dielectric-dependent PBE0 edges for the vibrating glass. The channel is two mirrored halves, whose backs are capped with hydrogen and face each other across a gap.", "check_against_measurements": {"summary": "Barriers for holes were compared with 18 photoemission values from three groups, mostly of simple oxides on GaN. A change of insulator within one group's values was 0.63 eV off, against 1.03 eV for predicting no change, but among the metal oxides alone it was hardly better than predicting no change. Barriers for electrons failed the same check (1.6 eV off, no better than no change), and oxynitrides, the interface's own dipole and the other properties are unchecked.", "properties": {"barrier for holes": {"bar": "missed, with an error in a change of 0.63 eV, where 0.5 was allowed and predicting no change gives 1.03", "least_change_taken_as_resolved": "0.65 eV"}}, "failed": {"barrier for electrons": "an error in a change of 1.63 eV, against a bar of 0.50 and 1.60 for predicting no change"}}, "known_limit": "Against 12 measured cases on GaN and SiC, ten of this method's conduction edges were within about 0.8 eV, as often high as low. MgO's was about 3 eV too low, and that of an oxide of Al and Ti 1.5 eV too high. So a change in the barrier for electrons between insulators was no better than predicting none. Where our DFT code holds a lanthanide's 4f shell in the core, it uses pslibrary's PAW files with an added f projector. That projector was set by agreement with VASP, so a repeat in VASP isn't wholly independent.", "caveats": ["The learned potential treated Dy as Y. DFT has Dy with its 4f shell in the core, so the edges leave out any 4f levels.", "By our own rule, a cell is partly crystallised if its cations' strongest Bragg peak is over half a perfect crystal's. Glassy ones have 0.15 to 0.4 of it, and some lie between.", "The hybrid's gaps of these glasses can miss those of real films by about 2 eV either way. Silica's is 9.9 eV against a measured 8.9 (Afanas'ev and Stesmans, 2000), and MgO's barriers on GaN are 2.3 eV for holes and 0.1 for electrons, against a measured 1.2 and 2.8 (Supardan and colleagues, 2019)."], "against_photoemission": "This very pair wasn't compared. In the check's Ta₂O₅ on GaN, the insulator's conduction edge over the channel's valence edge is 0.78 eV above one group's measured value, and the barrier for holes is 0.44 eV above one group's measured value. This design may miss by another amount.", "quench_ps": 13.8, "partly_crystallised": false, "strongest_bragg_peak_of_the_cations": 0.295, "barriers_ev": {"electrons": 1.419, "holes": 1.382}, "r2scan_gap_at_one_k_point_ev": 2.316, "largest_force_left_ev_angstrom": 0.058, "structure_from_learned_potential": {"lattice_angstrom": [[9.567, 5.524, 0.0], [-9.567, 5.524, 0.0], [0.0, 0.0, 45.049]], "sites_fractional": [["Ga", 0.002, 0.5027, 0.6222], ["Ga", 0.1629, 0.8339, 0.6228], ["Ga", 0.9988, 0.0013, 0.6233], ["Ga", 0.1623, 0.3321, 0.6225], ["Ga", 0.3334, 0.6718, 0.6232], ["Ga", 0.3311, 0.1658, 0.6213], ["Ga", 0.4892, 0.4929, 0.6223], ["Ga", 0.662, 0.8364, 0.6243], ["Ga", 0.501, 0.0035, 0.6225], ["Ga", 0.6675, 0.3386, 0.6238], ["Ga", 0.8292, 0.6696, 0.6215], ["Ga", 0.8323, 0.1747, 0.6257], ["N", 0.1664, 0.6698, 0.6089], ["N", 0.331, 0.9988, 0.6089], ["N", 0.1634, 0.1657, 0.6081], ["N", 0.3277, 0.5015, 0.6089], ["N", 0.4992, 0.8361, 0.6078], ["N", 0.5002, 0.333, 0.6084], ["N", 0.6582, 0.665, 0.6096], ["N", 0.8314, 0.0038, 0.6107], ["N", 0.667, 0.1728, 0.6093], ["N", 0.8341, 0.5043, 0.6089], ["N", 0.9969, 0.8354, 0.608], ["N", 0.9989, 0.3352, 0.6085], ["Ga", 0.1669, 0.6671, 0.5654], ["Ga", 0.3332, 0.9994, 0.5653], ["Ga", 0.1657, 0.1662, 0.565], ["Ga", 0.3324, 0.5004, 0.5653], ["Ga", 0.5002, 0.8335, 0.5652], ["Ga", 0.5008, 0.3335, 0.5651], ["Ga", 0.6652, 0.6668, 0.5657], ["Ga", 0.8329, 0.0008, 0.5663], ["Ga", 0.6673, 0.1677, 0.5658], ["Ga", 0.8334, 0.5003, 0.5653], ["Ga", 0.9999, 0.834, 0.565], ["Ga", 0.9996, 0.333, 0.5654], ["N", 0.0, 0.5, 0.551], ["N", 0.1667, 0.8333, 0.551], ["N", 0.0, 0.0, 0.551], ["N", 0.1667, 0.3333, 0.551], ["N", 0.3333, 0.6667, 0.551], ["N", 0.3333, 0.1667, 0.551], ["N", 0.5, 0.5, 0.551], ["N", 0.6667, 0.8333, 0.551], ["N", 0.5, 0.0, 0.551], ["N", 0.6667, 0.3333, 0.551], ["N", 0.8333, 0.6667, 0.551], ["N", 0.8333, 0.1667, 0.551], ["Ga", 0.0, 0.5, 0.5075], ["Ga", 0.1667, 0.8333, 0.5075], ["Ga", 0.0, 0.0, 0.5075], ["Ga", 0.1667, 0.3333, 0.5075], ["Ga", 0.3333, 0.6667, 0.5075], ["Ga", 0.3333, 0.1667, 0.5075], ["Ga", 0.5, 0.5, 0.5075], ["Ga", 0.6667, 0.8333, 0.5075], ["Ga", 0.5, 0.0, 0.5075], ["Ga", 0.6667, 0.3333, 0.5075], ["Ga", 0.8333, 0.6667, 0.5075], ["Ga", 0.8333, 0.1667, 0.5075], ["N", 0.1667, 0.6667, 0.4933], ["N", 0.3333, 1.0, 0.4933], ["N", 0.1667, 0.1667, 0.4933], ["N", 0.3333, 0.5, 0.4933], ["N", 0.5, 0.8333, 0.4933], ["N", 0.5, 0.3333, 0.4933], ["N", 0.6667, 0.6667, 0.4933], ["N", 0.8333, 1.0, 0.4933], ["N", 0.6667, 0.1667, 0.4933], ["N", 0.8333, 0.5, 0.4933], ["N", 0.0, 0.8333, 0.4933], ["N", 1.0, 0.3333, 0.4933], ["Ga", 0.1667, 0.6667, 0.4499], ["Ga", 0.3333, 1.0, 0.4499], ["Ga", 0.1667, 0.1667, 0.4499], ["Ga", 0.3333, 0.5, 0.4499], ["Ga", 0.5, 0.8333, 0.4499], ["Ga", 0.5, 0.3333, 0.4499], ["Ga", 0.6667, 0.6667, 0.4499], ["Ga", 0.8333, 1.0, 0.4499], ["Ga", 0.6667, 0.1667, 0.4499], ["Ga", 0.8333, 0.5, 0.4499], ["Ga", 0.0, 0.8333, 0.4499], ["Ga", 1.0, 0.3333, 0.4499], ["N", 0.0, 0.5, 0.4357], ["N", 0.1667, 0.8333, 0.4357], ["N", 0.0, 0.0, 0.4357], ["N", 0.1667, 0.3333, 0.4357], ["N", 0.3333, 0.6667, 0.4357], ["N", 0.3333, 0.1667, 0.4357], ["N", 0.5, 0.5, 0.4357], ["N", 0.6667, 0.8333, 0.4357], ["N", 0.5, 0.0, 0.4357], ["N", 0.6667, 0.3333, 0.4357], ["N", 0.8333, 0.6667, 0.4357], ["N", 0.8333, 0.1667, 0.4357], ["Ga", 0.0, 0.5, 0.3922], ["Ga", 0.1667, 0.8333, 0.3922], ["Ga", 0.0, 0.0, 0.3922], ["Ga", 0.1667, 0.3333, 0.3922], ["Ga", 0.3333, 0.6667, 0.3922], ["Ga", 0.3333, 0.1667, 0.3922], ["Ga", 0.5, 0.5, 0.3922], ["Ga", 0.6667, 0.8333, 0.3922], ["Ga", 0.5, 0.0, 0.3922], ["Ga", 0.6667, 0.3333, 0.3922], ["Ga", 0.8333, 0.6667, 0.3922], ["Ga", 0.8333, 0.1667, 0.3922], ["N", 0.1667, 0.6667, 0.378], ["N", 0.3333, 1.0, 0.378], ["N", 0.1667, 0.1667, 0.378], ["N", 0.3333, 0.5, 0.378], ["N", 0.5, 0.8333, 0.378], ["N", 0.5, 0.3333, 0.378], ["N", 0.6667, 0.6667, 0.378], ["N", 0.8333, 1.0, 0.378], ["N", 0.6667, 0.1667, 0.378], ["N", 0.8333, 0.5, 0.378], ["N", 0.0, 0.8333, 0.378], ["N", 1.0, 0.3333, 0.378], ["H", 0.3333, 1.0, 0.3554], ["H", 0.1667, 0.1667, 0.3554], ["H", 0.3333, 0.5, 0.3554], ["H", 0.5, 0.8333, 0.3554], ["H", 0.6667, 0.6667, 0.3554], ["H", 0.6667, 0.1667, 0.3554], ["H", 0.8333, 0.5, 0.3554], ["H", 0.0, 0.8333, 0.3554], ["H", 1.0, 0.3333, 0.3554], ["Ga", 0.999, 0.5011, 0.0], ["Ga", 0.1702, 0.8355, 0.9993], ["Ga", 1.0, 0.9979, 0.0022], ["Ga", 0.1688, 0.3369, 0.9988], ["Ga", 0.3439, 0.6741, 0.0005], ["Ga", 0.3382, 0.1758, 0.9978], ["Ga", 0.5039, 0.5029, 1.0], ["Ga", 0.6704, 0.8373, 0.0016], ["Ga", 0.5061, 0.0057, 0.0012], ["Ga", 0.6674, 0.3376, 0.0008], ["Ga", 0.8363, 0.6677, 0.0009], ["Ga", 0.8357, 0.1681, 0.0001], ["N", 0.1714, 0.6691, 0.013], ["N", 0.336, 0.006, 0.0122], ["N", 0.1682, 0.1691, 0.013], ["N", 0.3352, 0.5019, 0.0139], ["N", 0.5046, 0.8389, 0.0156], ["N", 0.4991, 0.3362, 0.0149], ["N", 0.6696, 0.6687, 0.0142], ["N", 0.8362, 0.0026, 0.0151], ["N", 0.6723, 0.1726, 0.0149], ["N", 0.837, 0.5034, 0.0153], ["N", 0.0046, 0.8342, 0.0151], ["N", 0.0022, 0.3351, 0.0137], ["Ga", 0.1672, 0.6669, 0.0571], ["Ga", 0.3335, 0.0013, 0.0568], ["Ga", 0.1678, 0.1677, 0.057], ["Ga", 0.3335, 0.4999, 0.0573], ["Ga", 0.5004, 0.8339, 0.0583], ["Ga", 0.4997, 0.3335, 0.0577], ["Ga", 0.6669, 0.6664, 0.0577], ["Ga", 0.8336, 0.0006, 0.0581], ["Ga", 0.668, 0.1679, 0.0578], ["Ga", 0.8339, 0.5003, 0.0579], ["Ga", 0.0007, 0.833, 0.058], ["Ga", 0.0004, 0.3335, 0.0572], ["N", 0.0, 0.5, 0.0719], ["N", 0.1667, 0.8333, 0.0719], ["N", 0.0, 0.0, 0.0719], ["N", 0.1667, 0.3333, 0.0719], ["N", 0.3333, 0.6667, 0.0719], ["N", 0.3333, 0.1667, 0.0719], ["N", 0.5, 0.5, 0.0719], ["N", 0.6667, 0.8333, 0.0719], ["N", 0.5, 0.0, 0.0719], ["N", 0.6667, 0.3333, 0.0719], ["N", 0.8333, 0.6667, 0.0719], ["N", 0.8333, 0.1667, 0.0719], ["Ga", 0.0, 0.5, 0.1153], ["Ga", 0.1667, 0.8333, 0.1153], ["Ga", 0.0, 0.0, 0.1153], ["Ga", 0.1667, 0.3333, 0.1153], ["Ga", 0.3333, 0.6667, 0.1153], ["Ga", 0.3333, 0.1667, 0.1153], ["Ga", 0.5, 0.5, 0.1153], ["Ga", 0.6667, 0.8333, 0.1153], ["Ga", 0.5, 0.0, 0.1153], ["Ga", 0.6667, 0.3333, 0.1153], ["Ga", 0.8333, 0.6667, 0.1153], ["Ga", 0.8333, 0.1667, 0.1153], ["N", 0.1667, 0.6667, 0.1295], ["N", 0.3333, 1.0, 0.1295], ["N", 0.1667, 0.1667, 0.1295], ["N", 0.3333, 0.5, 0.1295], ["N", 0.5, 0.8333, 0.1295], ["N", 0.5, 0.3333, 0.1295], ["N", 0.6667, 0.6667, 0.1295], ["N", 0.8333, 1.0, 0.1295], ["N", 0.6667, 0.1667, 0.1295], ["N", 0.8333, 0.5, 0.1295], ["N", 0.0, 0.8333, 0.1295], ["N", 1.0, 0.3333, 0.1295], ["Ga", 0.1667, 0.6667, 0.173], ["Ga", 0.3333, 1.0, 0.173], ["Ga", 0.1667, 0.1667, 0.173], ["Ga", 0.3333, 0.5, 0.173], ["Ga", 0.5, 0.8333, 0.173], ["Ga", 0.5, 0.3333, 0.173], ["Ga", 0.6667, 0.6667, 0.173], ["Ga", 0.8333, 1.0, 0.173], ["Ga", 0.6667, 0.1667, 0.173], ["Ga", 0.8333, 0.5, 0.173], ["Ga", 0.0, 0.8333, 0.173], ["Ga", 1.0, 0.3333, 0.173], ["N", 0.0, 0.5, 0.1872], ["N", 0.1667, 0.8333, 0.1872], ["N", 0.0, 0.0, 0.1872], ["N", 0.1667, 0.3333, 0.1872], ["N", 0.3333, 0.6667, 0.1872], ["N", 0.3333, 0.1667, 0.1872], ["N", 0.5, 0.5, 0.1872], ["N", 0.6667, 0.8333, 0.1872], ["N", 0.5, 0.0, 0.1872], ["N", 0.6667, 0.3333, 0.1872], ["N", 0.8333, 0.6667, 0.1872], ["N", 0.8333, 0.1667, 0.1872], ["Ga", 0.0, 0.5, 0.2306], ["Ga", 0.1667, 0.8333, 0.2306], ["Ga", 0.0, 0.0, 0.2306], ["Ga", 0.1667, 0.3333, 0.2306], ["Ga", 0.3333, 0.6667, 0.2306], ["Ga", 0.3333, 0.1667, 0.2306], ["Ga", 0.5, 0.5, 0.2306], ["Ga", 0.6667, 0.8333, 0.2306], ["Ga", 0.5, 0.0, 0.2306], ["Ga", 0.6667, 0.3333, 0.2306], ["Ga", 0.8333, 0.6667, 0.2306], ["Ga", 0.8333, 0.1667, 0.2306], ["N", 0.1667, 0.6667, 0.2448], ["N", 0.3333, 1.0, 0.2448], ["N", 0.1667, 0.1667, 0.2448], ["N", 0.3333, 0.5, 0.2448], ["N", 0.5, 0.8333, 0.2448], ["N", 0.5, 0.3333, 0.2448], ["N", 0.6667, 0.6667, 0.2448], ["N", 0.8333, 1.0, 0.2448], ["N", 0.6667, 0.1667, 0.2448], ["N", 0.8333, 0.5, 0.2448], ["N", 0.0, 0.8333, 0.2448], ["N", 1.0, 0.3333, 0.2448], ["H", 0.3333, 1.0, 0.2675], ["H", 0.1667, 0.1667, 0.2675], ["H", 0.3333, 0.5, 0.2675], ["H", 0.5, 0.8333, 0.2675], ["H", 0.6667, 0.6667, 0.2675], ["H", 0.6667, 0.1667, 0.2675], ["H", 0.8333, 0.5, 0.2675], ["H", 0.0, 0.8333, 0.2675], ["H", 1.0, 0.3333, 0.2675], ["O", 0.8164, 0.0576, 0.8203], ["O", 0.232, 0.2692, 0.9032], ["O", 0.0993, 0.8705, 0.7241], ["Ta", 0.9818, 0.8227, 0.6863], ["O", 0.517, 0.1282, 0.7367], ["O", 0.1215, 0.8259, 0.6631], ["O", 0.3768, 0.5369, 0.9119], ["O", 0.1574, 0.8333, 0.9571], ["O", 0.4148, 0.4341, 0.7169], ["O", 0.9001, 0.6071, 0.7074], ["O", 0.8141, 0.5087, 0.7717], ["Ta", 0.6842, 0.1431, 0.7445], ["O", 0.5121, 0.7283, 0.7154], ["O", 0.8819, 0.1195, 0.7491], ["Ta", 0.2042, 0.1031, 0.8725], ["O", 0.0991, 0.1258, 0.7871], ["Dy", 0.2743, 0.5524, 0.7938], ["Dy", 0.8165, 0.4685, 0.932], ["O", 0.3274, 0.1753, 0.6618], ["O", 0.3023, 0.1542, 0.7174], ["O", 0.0032, 0.4982, 0.6636], ["O", 0.9941, 0.9861, 0.6661], ["Dy", 0.2739, 0.4482, 0.8669], ["O", 0.689, 0.2112, 0.9146], ["Ta", 0.2977, 0.292, 0.6861], ["Ta", 0.4757, 0.8477, 0.6876], ["O", 0.3638, 0.1096, 0.8853], ["O", 0.8407, 0.1449, 0.9587], ["O", 0.1803, 0.9978, 0.836], ["Ta", 0.4056, 0.3713, 0.9296], ["O", 0.666, 0.6939, 0.909], ["O", 0.5496, 0.875, 0.9127], ["Ta", 0.491, 0.475, 0.7548], ["O", 0.3703, 0.6861, 0.9596], ["O", 0.3053, 0.3704, 0.7749], ["Ta", 0.8549, 0.1183, 0.8613], ["O", 0.8497, 0.8522, 0.7151], ["O", 0.5626, 0.8305, 0.8217], ["Ta", 0.7132, 0.3928, 0.8024], ["O", 0.5336, 0.353, 0.7745], ["Dy", 0.8981, 0.0894, 0.6951], ["O", 0.6081, 0.9712, 0.7719], ["Ta", 0.6757, 0.0558, 0.9327], ["O", 0.0973, 0.7061, 0.8429], ["O", 0.963, 0.3046, 0.8654], ["O", 0.9369, 0.7011, 0.9062], ["Dy", 0.6758, 0.8416, 0.7475], ["O", 0.2856, 0.0074, 0.775], ["O", 0.6987, 0.3795, 0.6653], ["Ta", 0.3009, 0.0004, 0.7331], ["O", 0.4116, 0.9661, 0.8203], ["O", 0.5465, 0.2732, 0.8286], ["Dy", 0.1859, 0.5366, 0.9368], ["O", 0.498, 0.5213, 0.9583], ["O", 0.1577, 0.4996, 0.8347], ["Ta", 0.0746, 0.2367, 0.758], ["O", 0.8151, 0.3083, 0.7221], ["O", 0.3573, 0.8791, 0.715], ["O", 0.4555, 0.4593, 0.6633], ["O", 0.692, 0.2107, 0.7878], ["Ta", 0.0121, 0.5147, 0.8564], ["Dy", 0.6169, 0.6382, 0.6891], ["Ta", 0.0107, 0.8325, 0.9372], ["O", 0.5515, 0.3995, 0.9039], ["O", 0.5449, 0.0243, 0.9616], ["O", 0.6639, 0.1004, 0.8546], ["O", 0.8204, 0.6939, 0.6627], ["O", 0.0845, 0.9898, 0.9076], ["O", 0.5139, 0.9988, 0.6627], ["O", 0.0028, 0.0739, 0.8599], ["Dy", 0.5857, 0.2391, 0.8742], ["O", 0.1231, 0.2357, 0.7175], ["Dy", 0.7552, 0.6241, 0.8755], ["O", 0.6406, 0.8293, 0.6653], ["Dy", 0.3384, 0.208, 0.8032], ["O", 0.8468, 0.2042, 0.6657], ["O", 0.862, 0.6822, 0.9602], ["Ta", 0.2005, 0.8417, 0.8104], ["O", 0.0847, 0.3983, 0.7705], ["O", 0.6615, 0.3684, 0.9623], ["O", 0.6687, 0.0063, 0.7151], ["O", 0.4449, 0.5651, 0.8354], ["Dy", 0.0249, 0.1431, 0.9309], ["Dy", 0.8964, 0.7107, 0.7533], ["O", 0.5058, 0.6344, 0.7777], ["O", 0.1641, 0.3419, 0.9569], ["Ta", 0.6257, 0.6888, 0.8177], ["Ta", 0.5984, 0.0098, 0.8142], ["O", 0.8261, 0.4626, 0.8794], ["O", 0.1214, 0.5347, 0.8917], ["O", 0.9899, 0.9746, 0.9608], ["O", 0.2358, 0.7256, 0.7882], ["O", 0.2793, 0.2664, 0.847], ["O", 0.1642, 0.3061, 0.6632], ["O", 0.0326, 0.8154, 0.7932], ["O", 0.6666, 0.8378, 0.9609], ["O", 0.6851, 0.5499, 0.8233], ["Ta", 0.5415, 0.7184, 0.9315], ["Ta", 0.8541, 0.4338, 0.6889], ["O", 0.35, 0.2265, 0.957], ["O", 0.7766, 0.7982, 0.7864], ["O", 0.348, 0.7029, 0.6637], ["O", 0.8282, 0.0625, 0.9034], ["O", 0.6667, 0.6107, 0.7379], ["Dy", 0.9544, 0.9525, 0.8159], ["O", 0.7659, 0.7922, 0.8469], ["O", 0.994, 0.4957, 0.9588], ["O", 0.8678, 0.4287, 0.8257]]}, "structure_after_r2scan": {"lattice_angstrom": [[9.567, 5.524, 0.0], [-9.567, 5.524, 0.0], [0.0, 0.0, 45.049]], "sites_fractional": [["Ga", 0.0013, 0.4997, 0.6222], ["Ga", 0.1624, 0.8314, 0.6227], ["Ga", 0.9987, 0.9985, 0.6236], ["Ga", 0.1624, 0.3298, 0.6224], ["Ga", 0.3331, 0.669, 0.6229], ["Ga", 0.331, 0.1636, 0.6209], ["Ga", 0.4885, 0.4903, 0.6223], ["Ga", 0.6612, 0.8324, 0.6244], ["Ga", 0.5011, 0.0004, 0.6227], ["Ga", 0.6673, 0.3361, 0.6235], ["Ga", 0.8292, 0.6674, 0.6213], ["Ga", 0.8322, 0.1709, 0.6256], ["N", 0.1658, 0.6673, 0.6088], ["N", 0.3311, 0.9963, 0.6089], ["N", 0.163, 0.1631, 0.608], ["N", 0.3275, 0.4991, 0.6087], ["N", 0.4992, 0.8334, 0.6078], ["N", 0.5, 0.3308, 0.6082], ["N", 0.6579, 0.662, 0.6094], ["N", 0.8312, 0.0004, 0.6107], ["N", 0.6668, 0.1701, 0.6093], ["N", 0.8339, 0.5021, 0.6087], ["N", 0.9967, 0.8335, 0.6079], ["N", 0.9987, 0.3327, 0.6085], ["Ga", 0.1668, 0.6668, 0.5654], ["Ga", 0.3333, 0.9991, 0.5654], ["Ga", 0.1655, 0.1659, 0.565], ["Ga", 0.3323, 0.5001, 0.5654], ["Ga", 0.5002, 0.8333, 0.5652], ["Ga", 0.5008, 0.3333, 0.565], ["Ga", 0.665, 0.6665, 0.5657], ["Ga", 0.8329, 0.0003, 0.5665], ["Ga", 0.6672, 0.1673, 0.5659], ["Ga", 0.8335, 0.5001, 0.5653], ["Ga", 0.9999, 0.834, 0.565], ["Ga", 0.9996, 0.3327, 0.5654], ["N", 0.0, 0.5, 0.551], ["N", 0.1667, 0.8333, 0.551], ["N", 0.0, 0.0, 0.551], ["N", 0.1667, 0.3333, 0.551], ["N", 0.3333, 0.6667, 0.551], ["N", 0.3333, 0.1667, 0.551], ["N", 0.5, 0.5, 0.551], ["N", 0.6667, 0.8333, 0.551], ["N", 0.5, 0.0, 0.551], ["N", 0.6667, 0.3333, 0.551], ["N", 0.8333, 0.6667, 0.551], ["N", 0.8333, 0.1667, 0.551], ["Ga", 0.0, 0.5, 0.5075], ["Ga", 0.1667, 0.8333, 0.5075], ["Ga", 0.0, 0.0, 0.5075], ["Ga", 0.1667, 0.3333, 0.5075], ["Ga", 0.3333, 0.6667, 0.5075], ["Ga", 0.3333, 0.1667, 0.5075], ["Ga", 0.5, 0.5, 0.5075], ["Ga", 0.6667, 0.8333, 0.5075], ["Ga", 0.5, 0.0, 0.5075], ["Ga", 0.6667, 0.3333, 0.5075], ["Ga", 0.8333, 0.6667, 0.5075], ["Ga", 0.8333, 0.1667, 0.5075], ["N", 0.1667, 0.6667, 0.4933], ["N", 0.3333, 1.0, 0.4933], ["N", 0.1667, 0.1667, 0.4933], ["N", 0.3333, 0.5, 0.4933], ["N", 0.5, 0.8333, 0.4933], ["N", 0.5, 0.3333, 0.4933], ["N", 0.6667, 0.6667, 0.4933], ["N", 0.8333, 1.0, 0.4933], ["N", 0.6667, 0.1667, 0.4933], ["N", 0.8333, 0.5, 0.4933], ["N", 0.0, 0.8333, 0.4933], ["N", 1.0, 0.3333, 0.4933], ["Ga", 0.1667, 0.6667, 0.4499], ["Ga", 0.3333, 1.0, 0.4499], ["Ga", 0.1667, 0.1667, 0.4499], ["Ga", 0.3333, 0.5, 0.4499], ["Ga", 0.5, 0.8333, 0.4499], ["Ga", 0.5, 0.3333, 0.4499], ["Ga", 0.6667, 0.6667, 0.4499], ["Ga", 0.8333, 1.0, 0.4499], ["Ga", 0.6667, 0.1667, 0.4499], ["Ga", 0.8333, 0.5, 0.4499], ["Ga", 0.0, 0.8333, 0.4499], ["Ga", 1.0, 0.3333, 0.4499], ["N", 0.0, 0.5, 0.4357], ["N", 0.1667, 0.8333, 0.4357], ["N", 0.0, 0.0, 0.4357], ["N", 0.1667, 0.3333, 0.4357], ["N", 0.3333, 0.6667, 0.4357], ["N", 0.3333, 0.1667, 0.4357], ["N", 0.5, 0.5, 0.4357], ["N", 0.6667, 0.8333, 0.4357], ["N", 0.5, 0.0, 0.4357], ["N", 0.6667, 0.3333, 0.4357], ["N", 0.8333, 0.6667, 0.4357], ["N", 0.8333, 0.1667, 0.4357], ["Ga", 0.0, 0.5, 0.3922], ["Ga", 0.1667, 0.8333, 0.3922], ["Ga", 0.0, 0.0, 0.3922], ["Ga", 0.1667, 0.3333, 0.3922], ["Ga", 0.3333, 0.6667, 0.3922], ["Ga", 0.3333, 0.1667, 0.3922], ["Ga", 0.5, 0.5, 0.3922], ["Ga", 0.6667, 0.8333, 0.3922], ["Ga", 0.5, 0.0, 0.3922], ["Ga", 0.6667, 0.3333, 0.3922], ["Ga", 0.8333, 0.6667, 0.3922], ["Ga", 0.8333, 0.1667, 0.3922], ["N", 0.1667, 0.6667, 0.378], ["N", 0.3333, 1.0, 0.378], ["N", 0.1667, 0.1667, 0.378], ["N", 0.3333, 0.5, 0.378], ["N", 0.5, 0.8333, 0.378], ["N", 0.5, 0.3333, 0.378], ["N", 0.6667, 0.6667, 0.378], ["N", 0.8333, 1.0, 0.378], ["N", 0.6667, 0.1667, 0.378], ["N", 0.8333, 0.5, 0.378], ["N", 0.0, 0.8333, 0.378], ["N", 1.0, 0.3333, 0.378], ["H", 0.3333, 1.0, 0.3554], ["H", 0.1667, 0.1667, 0.3554], ["H", 0.3333, 0.5, 0.3554], ["H", 0.5, 0.8333, 0.3554], ["H", 0.6667, 0.6667, 0.3554], ["H", 0.6667, 0.1667, 0.3554], ["H", 0.8333, 0.5, 0.3554], ["H", 0.0, 0.8333, 0.3554], ["H", 1.0, 0.3333, 0.3554], ["Ga", 0.9982, 0.4991, 0.9998], ["Ga", 0.1697, 0.8338, 0.9992], ["Ga", 0.999, 0.9958, 0.0019], ["Ga", 0.1678, 0.3348, 0.9986], ["Ga", 0.343, 0.6726, 0.0001], ["Ga", 0.3373, 0.1743, 0.9976], ["Ga", 0.5029, 0.5016, 0.9997], ["Ga", 0.6696, 0.8358, 0.0014], ["Ga", 0.5057, 0.0046, 0.0007], ["Ga", 0.6664, 0.3361, 0.0], ["Ga", 0.8356, 0.6661, 0.0007], ["Ga", 0.8353, 0.1664, 0.9998], ["N", 0.1707, 0.6675, 0.0129], ["N", 0.3356, 0.0047, 0.012], ["N", 0.1674, 0.1673, 0.0129], ["N", 0.3348, 0.5006, 0.0136], ["N", 0.5039, 0.8376, 0.0152], ["N", 0.4987, 0.3352, 0.0146], ["N", 0.6689, 0.6675, 0.014], ["N", 0.8356, 0.0009, 0.015], ["N", 0.672, 0.1714, 0.0145], ["N", 0.8359, 0.5016, 0.015], ["N", 0.0041, 0.8325, 0.015], ["N", 0.0017, 0.3336, 0.0137], ["Ga", 0.1671, 0.6666, 0.057], ["Ga", 0.3335, 0.0012, 0.0567], ["Ga", 0.1675, 0.1675, 0.0569], ["Ga", 0.3334, 0.4997, 0.0572], ["Ga", 0.5003, 0.8338, 0.0581], ["Ga", 0.4996, 0.3335, 0.0575], ["Ga", 0.6668, 0.6663, 0.0576], ["Ga", 0.8334, 0.0004, 0.058], ["Ga", 0.668, 0.1679, 0.0575], ["Ga", 0.8337, 0.5, 0.0577], ["Ga", 0.0005, 0.8328, 0.0579], ["Ga", 0.0002, 0.3333, 0.0572], ["N", 0.0, 0.5, 0.0719], ["N", 0.1667, 0.8333, 0.0719], ["N", 0.0, 0.0, 0.0719], ["N", 0.1667, 0.3333, 0.0719], ["N", 0.3333, 0.6667, 0.0719], ["N", 0.3333, 0.1667, 0.0719], ["N", 0.5, 0.5, 0.0719], ["N", 0.6667, 0.8333, 0.0719], ["N", 0.5, 0.0, 0.0719], ["N", 0.6667, 0.3333, 0.0719], ["N", 0.8333, 0.6667, 0.0719], ["N", 0.8333, 0.1667, 0.0719], ["Ga", 0.0, 0.5, 0.1153], ["Ga", 0.1667, 0.8333, 0.1153], ["Ga", 0.0, 0.0, 0.1153], ["Ga", 0.1667, 0.3333, 0.1153], ["Ga", 0.3333, 0.6667, 0.1153], ["Ga", 0.3333, 0.1667, 0.1153], ["Ga", 0.5, 0.5, 0.1153], ["Ga", 0.6667, 0.8333, 0.1153], ["Ga", 0.5, 0.0, 0.1153], ["Ga", 0.6667, 0.3333, 0.1153], ["Ga", 0.8333, 0.6667, 0.1153], ["Ga", 0.8333, 0.1667, 0.1153], ["N", 0.1667, 0.6667, 0.1295], ["N", 0.3333, 1.0, 0.1295], ["N", 0.1667, 0.1667, 0.1295], ["N", 0.3333, 0.5, 0.1295], ["N", 0.5, 0.8333, 0.1295], ["N", 0.5, 0.3333, 0.1295], ["N", 0.6667, 0.6667, 0.1295], ["N", 0.8333, 1.0, 0.1295], ["N", 0.6667, 0.1667, 0.1295], ["N", 0.8333, 0.5, 0.1295], ["N", 0.0, 0.8333, 0.1295], ["N", 1.0, 0.3333, 0.1295], ["Ga", 0.1667, 0.6667, 0.173], ["Ga", 0.3333, 1.0, 0.173], ["Ga", 0.1667, 0.1667, 0.173], ["Ga", 0.3333, 0.5, 0.173], ["Ga", 0.5, 0.8333, 0.173], ["Ga", 0.5, 0.3333, 0.173], ["Ga", 0.6667, 0.6667, 0.173], ["Ga", 0.8333, 1.0, 0.173], ["Ga", 0.6667, 0.1667, 0.173], ["Ga", 0.8333, 0.5, 0.173], ["Ga", 0.0, 0.8333, 0.173], ["Ga", 1.0, 0.3333, 0.173], ["N", 0.0, 0.5, 0.1872], ["N", 0.1667, 0.8333, 0.1872], ["N", 0.0, 0.0, 0.1872], ["N", 0.1667, 0.3333, 0.1872], ["N", 0.3333, 0.6667, 0.1872], ["N", 0.3333, 0.1667, 0.1872], ["N", 0.5, 0.5, 0.1872], ["N", 0.6667, 0.8333, 0.1872], ["N", 0.5, 0.0, 0.1872], ["N", 0.6667, 0.3333, 0.1872], ["N", 0.8333, 0.6667, 0.1872], ["N", 0.8333, 0.1667, 0.1872], ["Ga", 0.0, 0.5, 0.2306], ["Ga", 0.1667, 0.8333, 0.2306], ["Ga", 0.0, 0.0, 0.2306], ["Ga", 0.1667, 0.3333, 0.2306], ["Ga", 0.3333, 0.6667, 0.2306], ["Ga", 0.3333, 0.1667, 0.2306], ["Ga", 0.5, 0.5, 0.2306], ["Ga", 0.6667, 0.8333, 0.2306], ["Ga", 0.5, 0.0, 0.2306], ["Ga", 0.6667, 0.3333, 0.2306], ["Ga", 0.8333, 0.6667, 0.2306], ["Ga", 0.8333, 0.1667, 0.2306], ["N", 0.1667, 0.6667, 0.2448], ["N", 0.3333, 1.0, 0.2448], ["N", 0.1667, 0.1667, 0.2448], ["N", 0.3333, 0.5, 0.2448], ["N", 0.5, 0.8333, 0.2448], ["N", 0.5, 0.3333, 0.2448], ["N", 0.6667, 0.6667, 0.2448], ["N", 0.8333, 1.0, 0.2448], ["N", 0.6667, 0.1667, 0.2448], ["N", 0.8333, 0.5, 0.2448], ["N", 0.0, 0.8333, 0.2448], ["N", 1.0, 0.3333, 0.2448], ["H", 0.3333, 1.0, 0.2675], ["H", 0.1667, 0.1667, 0.2675], ["H", 0.3333, 0.5, 0.2675], ["H", 0.5, 0.8333, 0.2675], ["H", 0.6667, 0.6667, 0.2675], ["H", 0.6667, 0.1667, 0.2675], ["H", 0.8333, 0.5, 0.2675], ["H", 0.0, 0.8333, 0.2675], ["H", 1.0, 0.3333, 0.2675], ["O", 0.8143, 0.046, 0.8203], ["O", 0.2321, 0.263, 0.9029], ["O", 0.0951, 0.8572, 0.7241], ["Ta", 0.9797, 0.8146, 0.6865], ["O", 0.5134, 0.1157, 0.7366], ["O", 0.1183, 0.8191, 0.6627], ["O", 0.376, 0.5304, 0.9118], ["O", 0.1563, 0.8273, 0.9571], ["O", 0.4186, 0.4211, 0.7165], ["O", 0.8939, 0.5961, 0.707], ["O", 0.8069, 0.4941, 0.7712], ["Ta", 0.681, 0.1318, 0.7447], ["O", 0.5101, 0.7163, 0.7151], ["O", 0.8797, 0.1072, 0.7485], ["Ta", 0.2016, 0.0941, 0.8721], ["O", 0.0944, 0.1135, 0.787], ["Dy", 0.2686, 0.5392, 0.7931], ["Dy", 0.818, 0.4647, 0.9318], ["O", 0.3255, 0.1689, 0.6613], ["O", 0.297, 0.1394, 0.7168], ["O", 0.9992, 0.4909, 0.6634], ["O", 0.9922, 0.9791, 0.6662], ["Dy", 0.2714, 0.4386, 0.8665], ["O", 0.6906, 0.2034, 0.9144], ["Ta", 0.2955, 0.2838, 0.6859], ["Ta", 0.4752, 0.8383, 0.6877], ["O", 0.3629, 0.1025, 0.8845], ["O", 0.8416, 0.1397, 0.9586], ["O", 0.1779, 0.9869, 0.8359], ["Ta", 0.4055, 0.3661, 0.9293], ["O", 0.6646, 0.6874, 0.9091], ["O", 0.5488, 0.8683, 0.9122], ["Ta", 0.4886, 0.4628, 0.7549], ["O", 0.3685, 0.6811, 0.9592], ["O", 0.2993, 0.3561, 0.7734], ["Ta", 0.8522, 0.1074, 0.8613], ["O", 0.8447, 0.8409, 0.7148], ["O", 0.5628, 0.8196, 0.8214], ["Ta", 0.7095, 0.3817, 0.8028], ["O", 0.5292, 0.3407, 0.7749], ["Dy", 0.8918, 0.0772, 0.6955], ["O", 0.606, 0.9597, 0.7718], ["Ta", 0.6752, 0.0477, 0.9328], ["O", 0.0955, 0.6936, 0.8423], ["O", 0.9607, 0.294, 0.8652], ["O", 0.9354, 0.696, 0.9061], ["Dy", 0.6728, 0.8293, 0.7476], ["O", 0.2817, 0.9963, 0.775], ["O", 0.6972, 0.3721, 0.665], ["Ta", 0.2978, 0.9885, 0.7331], ["O", 0.4092, 0.9524, 0.8195], ["O", 0.5419, 0.2595, 0.8284], ["Dy", 0.184, 0.5301, 0.9365], ["O", 0.4982, 0.5174, 0.9579], ["O", 0.1535, 0.4861, 0.834], ["Ta", 0.0729, 0.226, 0.7577], ["O", 0.8101, 0.2949, 0.7216], ["O", 0.3533, 0.8676, 0.7144], ["O", 0.455, 0.4536, 0.6629], ["O", 0.6887, 0.1991, 0.7876], ["Ta", 0.0092, 0.5032, 0.8563], ["Dy", 0.618, 0.6277, 0.6896], ["Ta", 0.0096, 0.8267, 0.9373], ["O", 0.5501, 0.3933, 0.9031], ["O", 0.5432, 0.0194, 0.9612], ["O", 0.6625, 0.0915, 0.8543], ["O", 0.8192, 0.688, 0.6624], ["O", 0.0844, 0.9839, 0.9077], ["O", 0.5144, 0.9895, 0.6626], ["O", 0.0008, 0.0634, 0.8596], ["Dy", 0.5845, 0.23, 0.8743], ["O", 0.1205, 0.2245, 0.7169], ["Dy", 0.7517, 0.6144, 0.8758], ["O", 0.6403, 0.8199, 0.6653], ["Dy", 0.333, 0.1956, 0.803], ["O", 0.8463, 0.1956, 0.6656], ["O", 0.8603, 0.6759, 0.96], ["Ta", 0.1986, 0.83, 0.8099], ["O", 0.0812, 0.3878, 0.7692], ["O", 0.6587, 0.3616, 0.9613], ["O", 0.6647, 0.994, 0.7149], ["O", 0.4413, 0.5525, 0.835], ["Dy", 0.0252, 0.1374, 0.9307], ["Dy", 0.8928, 0.6981, 0.7533], ["O", 0.5016, 0.6213, 0.7777], ["O", 0.1623, 0.3373, 0.9567], ["Ta", 0.6225, 0.677, 0.8177], ["Ta", 0.5977, 0.9994, 0.814], ["O", 0.8255, 0.4553, 0.8793], ["O", 0.1211, 0.5255, 0.8913], ["O", 0.9884, 0.9691, 0.9607], ["O", 0.2315, 0.7131, 0.7874], ["O", 0.274, 0.2559, 0.8463], ["O", 0.1659, 0.3025, 0.6628], ["O", 0.0302, 0.8038, 0.7929], ["O", 0.6654, 0.8349, 0.9605], ["O", 0.6827, 0.5374, 0.8232], ["Ta", 0.5398, 0.7122, 0.9315], ["Ta", 0.8505, 0.4228, 0.6888], ["O", 0.3467, 0.221, 0.9568], ["O", 0.7736, 0.7841, 0.7864], ["O", 0.3475, 0.6951, 0.6635], ["O", 0.8275, 0.0526, 0.9035], ["O", 0.6642, 0.601, 0.7382], ["Dy", 0.9521, 0.94, 0.8159], ["O", 0.7642, 0.7801, 0.8466], ["O", 0.9928, 0.4909, 0.9586], ["O", 0.8653, 0.4163, 0.8254]]}, "definitions": "The barrier for holes is the channel's valence edge less the insulator's, and that for electrons is the insulator's conduction edge less the channel's. By our own rule, the glass's valence edge passes over one filled level for every 20 anions, which in oxides usually puts it 0.2 to 0.7 eV under the highest, and with nitrogen can put it further. Its conduction edge passes over up to as many empty levels that are spread over fewer than ten atoms.", "run_times": ["r²SCAN and HSE06 on the channel's crystal in our DFT code (4 atoms): 11 s on 16 vCPUs (Intel Xeon).", "melt, quench and vibrations of the glass with PET-MAD, 6 runs (93 atoms): 1,343 to 2,155 s each on 4 vCPUs (AMD EPYC).", "r²SCAN relaxation of the glass in our DFT code, 6 runs (93 atoms): 147 to 464 s each on 16 vCPUs (AMD EPYC, Intel Xeon).", "levels of the glass in our DFT code, once with HSE06 and twice with dielectric-dependent PBE0, 6 runs (93 atoms): 203 to 456 s each on 16 vCPUs (AMD EPYC, Intel Xeon).", "melt and quench of the insulator on the channel with PET-MAD, 10 runs (276 atoms): 1,276 to 2,530 s each on 16 vCPUs (AMD EPYC).", "r²SCAN relaxation of the stack in our DFT code, 10 runs (366 atoms): 331 to 1,063 s each on 16 vCPUs (AMD EPYC, Intel Xeon)."]}